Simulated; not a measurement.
{"formula": "MgCr2Ge4O12", "space_group": "C2", "property": "electronic permittivity and Born charges", "method": {"name": "HSE06 perturbation theory, with the ions held, on the structure from r²SCAN+U (U = 1 eV on Cr), in its magnetic order", "program": "dft", "known_error": "In our tests of HSE06 on 15 magnetic insulators, beside four in which it gave no value or didn't finish, the electronic permittivity was typically 6% from the measured one, and no crystal's mean error was much over 10%, except in two compounds of Eu, whose values were 20 and 51% too high."}, "notes": ["The indices and the reflectance, at normal incidence, hold well below the gap and above the vibrations, and the polarisability is by Clausius and Mossotti's relation. A single permittivity is a mean over directions, and the single index and the reflectance follow from the mean electronic permittivity. The principal indices are listed lowest first, and the birefringence is their spread.", "Tensors have x along a and y in the plane of a and b, and a Born tensor is that of the atom at its site's listed position, with a row for each direction of the field. An element's sites are numbered in the structure's order.", "The structure's stability wasn't tested in HSE06.", "The remaining notes are on the crystal's structure and ground state.", "In our tests on oxides, the gap in r²SCAN with a U missed measured ones by 0.5 eV on average, and was about as often too wide as too narrow.", "r²SCAN+U can choose the wrong magnetic order, or give one to a crystal that really has none."], "caution": "The crystal's structure or ground state is in some doubt; see the notes after the results.", "structure": {"cell": {"a": 10.26, "b": 8.688, "c": 5.431, "beta": 112.46}, "sites": [["Mg", "2a", 0, -0.0005, 0], ["Cr", "2a", 0, 0.6341, 0], ["Cr", "2b", 0, 0.8098, 0.5], ["Ge", "4c", 0.2046, 0.3208, 0.985], ["Ge", "4c", 0.2143, 0.1266, 0.5056], ["O", "4c", 0.1028, 0.6445, 0.3939], ["O", "4c", 0.1076, 0.8158, 0.8995], ["O", "4c", 0.1187, 0.9572, 0.4131], ["O", "4c", 0.139, 0.2563, 0.6584], ["O", "4c", 0.1444, 0.1851, 0.1588], ["O", "4c", 0.1578, 0.5057, 0.0254]], "relaxed_in": "r²SCAN+U (U = 1 eV on Cr)", "starting_structure": "a calculated one from the Materials Project"}, "values": {"electronic_permittivity": 3.44, "refractive_index": 1.85, "principal_refractive_indices": [1.847, 1.855, 1.861], "birefringence": 0.014, "reflectance_below_the_gap": 0.09, "electronic_polarisability_Å3_per_formula_unit": 23.9, "electronic_permittivity_tensor": [[3.46, 0, -0.01], [0, 3.44, 0], [-0.01, 0, 3.41]], "born_charges_e": [{"site": "Mg", "mean": 2.21, "tensor": [[2.05, 0, 0.11], [0, 2.27, 0], [0.12, 0, 2.31]]}, {"site": "Cr1", "mean": 3.3, "tensor": [[3.5, 0, 0.2], [0, 3.16, 0], [0.02, 0, 3.23]]}, {"site": "Cr2", "mean": 3.28, "tensor": [[3.45, 0, -0.55], [0, 3.28, 0], [-0.54, 0, 3.11]]}, {"site": "Ge1", "mean": 3.55, "tensor": [[3.46, -0.53, -0.31], [-0.26, 3.8, 0.29], [-0.05, -0.14, 3.38]]}, {"site": "Ge2", "mean": 3.63, "tensor": [[3.46, 0.49, 0.13], [0.42, 3.47, -0.09], [0.02, 0.32, 3.97]]}, {"site": "O1", "mean": -1.91, "tensor": [[-2.14, 0.69, -0.19], [0.66, -1.48, -0.36], [-0.08, -0.25, -2.12]]}, {"site": "O2", "mean": -2.0, "tensor": [[-2.27, -0.4, -0.24], [-0.36, -1.67, 0.22], [-0.21, 0.07, -2.07]]}, {"site": "O3", "mean": -1.96, "tensor": [[-1.93, -1.02, 0.02], [-0.99, -2.37, 0], [0.02, -0.01, -1.56]]}, {"site": "O4", "mean": -1.79, "tensor": [[-1.49, 0.32, 0.41], [0.28, -1.67, -0.64], [0.4, -0.74, -2.22]]}, {"site": "O5", "mean": -1.95, "tensor": [[-1.59, -0.51, 0.3], [-0.44, -1.86, 0.53], [0.18, 0.52, -2.39]]}, {"site": "O6", "mean": -1.96, "tensor": [[-2.0, 1.06, -0.01], [0.97, -2.58, -0.26], [-0.08, -0.03, -1.31]]}]}, "ground_state": {"method": "r²SCAN+U", "program": "dft", "energy_above_hull_meV_per_atom": 59, "magnetic_order": "ferromagnetic", "kind_of_order_is_decided_in_this_method": false}, "notes_on_the_results": {"notes": ["The remaining notes are on the crystal's structure and ground state.", "The magnetic order is undecided, since the lowest states are too close to rank with confidence.", "The gap depends on the order: in r²SCAN+U and on the same k-points, another state, with opposed spins and no net moment, has a gap that is 0.12 eV wider."]}, "run_times": {"this_property": ["HSE06 single point (19 atoms, 24 k-points, spin-polarised): 67 s on 16 vCPUs (Intel Xeon).", "HSE06 DFPT permittivity and Born charges with their ground state (19 atoms, 24 k-points, further k-points of its own for the field's response, spin-polarised): 4.3 min on 32 vCPUs (Intel Xeon).", "Together these used 2.6 vCPU-hours."]}}